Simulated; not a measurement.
{"subject": "Segregation of Cu in place of Co to the coincidence interface of Si-terminated CoSi2(111) with β-Si3N4(0001)", "series": ["Guests in place of Co at the coincidence interface of Si-terminated CoSi2(111) with β-Si3N4(0001), in which the guest changes", "Cu in place of Co at the interfaces of CoSi2 (fluorite), in which the other material or the faces that meet changes"], "method": "Plane-wave PAW r²SCAN, at a cutoff of 510 eV, with no spin–orbit coupling, zero-point energy or entropy. The periodic cell has 116 sites and one guest for every 0.49 nm² of the interface, 7.5 Å from its images. Its size is fixed, and its second interface, whose atoms are held, is 15.3 Å away across the CoSi2. The learned potential PET-MAD proposed forms at the interface from 24 starts. r²SCAN relaxed 2 of those forms, mostly the likeliest to be lowest. The perfect crystal, in a cell of 96 sites, was searched likewise. Throughout, the perfect crystal included, the guest replaces one Co atom. It may prefer another sort of site, which isn't compared here. A guest beside a vacancy wasn't tried, and a large one may lie lower there. Nor was it tried on the sites of the Si3N4 or inside that, where it may lie lower. Relaxations ran to 0.015 eV/Å, looser than the program's default, on 6 k-points with a Gaussian smearing of 0.25 eV. Each energy is a single point on 42 k-points, at a smearing of 0.15 eV, with a search for lower electronic states, extrapolated to no smearing. In those the program solves a few k-points and interpolates to the rest, which isn't its default, and the search's trials take a coarser mesh. The other cells' meshes are about as dense. The other methods are such single points on r²SCAN's lowest structures, scaled to their own volume of CoSi2: PBEsol (480 eV, lengths × 0.9993) and RPBE (480 eV, lengths × 1.0144). Neighbours are an element's atoms up to 1.25 times as far as its nearest. A segregation energy is a form's energy less that of the guest's lowest form in the perfect crystal, so a negative one means that the interface binds it. Whether the guest would dissolve or precipitate isn't tested.", "known_errors": "In our tests on 6 cases at interfaces, twice the area moved the lowest segregation energy by 0.04 eV on average (8% of the mean size, and at most 0.11 eV), and the change in the work of separation by 0.07 eV on average (8% of the mean size, and at most 0.18 eV). Harder searches on other potentials found a form over 0.05 eV lower, in the bulk or at the interface, in none of 20 random cases, and on the faces in 4 of 20. None of those tests had a compound wire or SiO2. ", "lab_check": "Too few measurements could be compared to pass or fail our segregation energies at interfaces. Against the only one, a loosely measured enthalpy at Al's interface with Al₂O₃, r²SCAN bound the guest too weakly, by 57% of the measured size.", "clean_interface": {"method": "r²SCAN", "surface_cells_of_wire_and_partner": [4, 1], "angle_between_their_shortest_lattice_vectors_deg": 0.0, "wire_strain_percent": 0, "partner_principal_strains_percent": [-1.2, -1.2], "wire_thickness_A": 15.3, "partner_thickness_A": 11.9, "wire_atoms_in_a_full_layer": 12, "wire_atoms_added_at_the_interface": 0, "wires_outer_layers": [{"atoms": 12, "spacing_from_the_partners_first_layer_A": 2.38}], "pairs_across_the_interface": {"Co-N": {"shortest_A": 2.93}, "Co-Si": {"shortest_A": 2.3, "within_2.84_A": {"pairs_per_nm2": 6.1, "mean_A": 2.3}}, "Si-N": {"shortest_A": 1.77, "within_2.18_A": {"pairs_per_nm2": 8.2, "mean_A": 1.8}}, "Si-Si": {"shortest_A": 2.6, "within_2.66_A": {"pairs_per_nm2": 6.1, "mean_A": 2.6}}}, "a_layer_of_the_wire": "It has 3 planes, over which its values are means. The outermost plane is 1.64 Å from the partner's first layer.", "work_of_separation_J_m2": 3.08, "work_of_parting_one_layer_within_the_wire_J_m2": 3.13, "found_by": "learned potentials' searches over translations and the number of the wire's formula units, with the lowest forms relaxed in r²SCAN. The orientation and termination were chosen, and the interface was kept sharp."}, "doubts": ["Some of these results are doubtful; see the notes after them."], "in_the_perfect_crystal": [{"form": "in place of Co", "r²SCAN": {"site_without_the_guest": {"neighbours": "8 Si at a mean 2.30 Å", "Voronoi_volume_A3": 10.6}, "guest_to_neighbours_A": {"Si": [2.37, 2.37, 2.37, 2.37, 2.37, 2.37, 2.38, 2.38]}, "guest_Voronoi_volume_A3": 11.6, "largest_move_of_the_host_A": 0.08, "guest_Bader_charge_e": -0.86}}], "at_the_interface": [{"form": "in place of Co, 1.7 Å from the plane (the roomiest site)", "such_places_per_nm2": 2.04, "r²SCAN": {"site_without_the_guest": {"neighbours": "7 Si at a mean 2.32 Å", "Voronoi_volume_A3": 12.5}, "guest_to_neighbours_A": {"Si": [2.34, 2.35, 2.35, 2.4, 2.42, 2.42, 2.42]}, "guest_Voronoi_volume_A3": 13.6, "largest_move_of_the_host_A": 0.09, "guest_Bader_charge_e": -0.5, "segregation_energy_eV": -0.49}}, {"form": "in place of Co, 1.5 Å from the plane (the tightest site)", "such_places_per_nm2": 6.13, "r²SCAN": {"site_without_the_guest": {"neighbours": "8 Si at a mean 2.31 Å and 2 N at a mean 3.04 Å", "Voronoi_volume_A3": 10.7}, "guest_to_neighbours_A": {"Si": [2.33, 2.33, 2.35, 2.36, 2.37, 2.42, 2.55, 2.58], "N": [2.89, 3.13]}, "guest_Voronoi_volume_A3": 12.2, "largest_move_of_the_host_A": 0.24, "guest_Bader_charge_e": -0.7, "segregation_energy_eV": 0.23}}], "lowest_form": {"segregation_energy_eV": {"r²SCAN": -0.49, "PBEsol": -0.45, "RPBE": -0.46}, "agreement": "The methods agree on the sign. In r²SCAN, PBEsol and RPBE the interface binds the guest. They span 0.04 eV, or 8% of the largest."}, "cohesion": {"method": "The cell is parted between its two materials by 13 Å of vacuum, with a dipole correction, and relaxed. The change in the work of separation is the guest's energy on the faces less that in its lowest form at the interface (Rice and Wang's measure), so a positive one strengthens it and a negative one embrittles it. This is ideal brittle parting, with no plasticity, and it matters only as far as the guest gathers there. r²SCAN relaxed 1 of the potential's forms on the faces. The two materials stay joined at the cell's second interface.", "lab_check": "This sort missed its lab check, of the sign of a guest's effect on adhesion. With the guest in the lowest form that counted on either face, r²SCAN (in some cases r²SCAN+rVV10) had the right sign in 12 of 13 cases where it lowers a measured adhesion, and in 6 of 11 where it raises one (3 of 11 before we found values on oxides' faces unsound, and stopped counting them). With the guest kept on the wire's face those were 9 of 13 and 9 of 11. Most of the measurements are loose, and a bare face can be far more reactive than a real one.", "doubts": ["Some of these results are doubtful; see the notes after them."], "with_the_guest_on_the_face_of_the_wire": {"form": "in place of Co, 0.5 Å beneath the outermost plane of the face of CoSi2, though open to the vacuum", "r²SCAN": {"site_without_the_guest": {"neighbours": "7 Si at a mean 2.29 Å"}, "guest_to_neighbours_A": {"Si": [2.35, 2.35, 2.35, 2.4, 2.4, 2.4, 2.5]}, "largest_move_of_the_host_A": 0.15, "guest_Bader_charge_e": -0.59, "change_in_work_function_eV": -0.09, "segregation_energy_eV": -0.58}, "change_in_work_of_separation_eV_per_guest": {"r²SCAN": -0.1, "PBEsol": -0.13, "RPBE": -0.11}, "at_this_coverage": {"r²SCAN": {"J_m2": -0.03, "percent_of_the_clean_work": -1.1}}, "agreement": "The methods agree on the sign. In r²SCAN, PBEsol and RPBE it lowers the work of this parting, which may not be the easiest. They span 0.03 eV, or 23% of the largest."}, "with_the_guest_on_the_face_of_the_other_material": "No form there counted, so there's no value, though that parting may be the easier one.", "notes_on_the_results": {"doubts": ["So its faces are metastable, and the value of a guest that disturbs them is unsure by up to about 0.8 eV."]}}, "structure": {"about": "The lowest form at the interface, relaxed in r²SCAN, in Å, from the guest outwards. The interface is normal to z.", "cell": [[7.517, 0.0, 0.0], [-3.759, 6.51, 0.0], [3.759, -2.17, 27.273]], "atoms": "Cu 0.00 0.00 0.00; Si -1.82 1.26 -0.77; Si -0.19 -2.21 -0.77; Si 2.01 0.94 -0.77; Si 0.00 -0.01 -2.40; Si -0.22 2.25 0.84; Si -1.84 -1.32 0.84; Si 2.07 -0.93 0.84; N 2.34 -0.29 2.46; N -1.42 -1.88 2.46; N -0.92 2.17 2.46; Co -3.48 -0.02 0.08; Co 1.72 3.02 0.08; Co 1.75 -3.00 0.08; Co 1.91 1.03 -3.02; Co -1.85 1.14 -3.02; Co -0.06 -2.18 -3.03; N 0.00 0.00 3.89; Si -1.39 -0.98 3.90; Si 1.54 -0.71 3.90; Si -0.15 1.69 3.90; Si -3.59 0.36 2.34; Si 1.48 -3.29 2.34; Si 2.11 2.93 2.34; Si -3.69 -0.03 -2.27; Si -3.76 2.17 0.49; Si 0.03 2.17 -3.83; Si 3.76 -2.17 -0.73; Si 1.86 -1.13 -3.83; Si -1.91 -1.06 -3.83; Si -1.90 3.32 -2.27; N -2.78 0.01 3.85; N 1.39 -2.41 3.86; N 1.40 2.41 3.86; N -3.76 2.17 2.35; Co 3.76 -2.17 -3.04; Si -1.88 1.09 -5.34; Si 1.88 1.08 -5.34; Si 0.00 -2.17 -5.34; Si -3.76 2.16 -3.80; N -1.40 -1.94 5.34; N 2.38 -0.24 5.34; N -0.98 2.19 5.34; Si 1.38 -3.33 5.32; Co 0.00 2.16 -6.12; Co -1.88 -1.09 -6.12; Co 1.88 -1.09 -6.12; Si 3.95 0.47 5.32; N 0.00 0.00 6.81; N -3.76 2.17 5.31; Si 3.76 -2.17 -5.35; Si 0.00 0.00 -6.89; Si -5.69 3.20 -2.27; Si -1.37 -1.02 6.81; Si 1.58 -0.68 6.81; Si -0.20 1.70 6.81; N -2.77 -0.01 6.78; N 1.40 -2.39 6.78; N 1.37 2.41 6.78; Co -3.76 2.17 -6.10; Si -3.75 0.00 -6.88; Si -1.88 3.25 -6.88; N -1.40 -1.95 8.27; N -0.99 2.19 8.27; N 2.39 -0.23 8.27; Si -1.86 -1.11 -8.41; Si -0.03 2.17 -8.41; Si 1.89 -1.06 -8.41; Si 5.95 -3.65 5.32; Si 1.38 -3.31 8.25; Si 3.96 0.47 8.25; Co 0.00 0.00 -9.20; N -3.76 2.17 8.24; Si -3.76 2.17 -8.41; Si -5.64 3.25 -6.88; N 0.00 0.00 9.74; Si -1.38 -1.01 9.73; Si -0.19 1.70 9.73; Si 1.57 -0.69 9.73; Co -3.71 0.01 -9.19; Co -1.91 3.29 -9.19; N -2.78 -0.02 9.71; N 1.41 -2.40 9.71; N 1.38 2.42 9.71; Si -1.84 1.12 -9.96; Si 1.89 1.03 -9.96; Si -0.05 -2.16 -9.96; Si 3.76 -2.17 -9.87; Si 5.94 -3.66 8.25; Co -5.65 3.21 -9.19; N -1.39 -1.92 11.20; N -0.97 2.17 11.20; N 2.36 -0.24 11.20; Si 0.00 0.00 -11.55; Si 1.39 -3.36 11.15; Si 3.92 0.48 11.15; N -3.76 2.17 11.15; Si -3.59 0.01 -11.45; Si -1.97 3.40 -11.45; Co -1.73 1.31 -12.30; Co -0.27 -2.15 -12.30; Co 2.00 0.85 -12.30; N 0.00 0.00 12.71; Si -1.48 -1.04 12.71; Si -0.16 1.81 12.71; Si 1.65 -0.76 12.71; Co 3.76 -2.17 -12.13; N 1.42 -2.46 12.59; Si 5.98 -3.63 11.15; Si -5.72 3.11 -11.45; Si -1.98 -0.91 -13.06; Si 1.78 -1.26 -13.06; Si 0.20 2.17 -13.06; Si -3.76 2.17 -12.70; N 4.68 0.01 12.59; N 5.18 -4.05 12.59"}, "notes_on_the_results": {"doubts": ["This cell is only 7.5 Å wide, so its energies depend on the coverage. "]}, "run_times": ["relaxations with the learned potential PET-MAD, which propose the guest's sites, 3 runs (96 to 116 atoms): 48 to 138 s each on 16 vCPUs (AMD EPYC, Intel Xeon).", "r²SCAN relaxation, 9 runs (96 to 116 atoms): 69 to 301 s each on 8 vCPUs (AMD EPYC, Intel Xeon).", "r²SCAN single point, with a search for lower electronic states, in the DFT code, 5 runs (96 to 116 atoms): 477 to 1,745 s each on 8 vCPUs (AMD EPYC, Intel Xeon).", "PBEsol stresses of the perfect crystal, for its lattice, in the DFT code (3 atoms): 6 s on 16 vCPUs (AMD EPYC).", "PBEsol single point, with a search for lower electronic states, in the DFT code, 4 runs (96 to 116 atoms): 231 to 503 s each on 8 vCPUs (AMD EPYC, Intel Xeon).", "RPBE stresses of the perfect crystal, for its lattice, in the DFT code (3 atoms): 6 s on 16 vCPUs (AMD EPYC).", "RPBE single point, with a search for lower electronic states, in the DFT code, 4 runs (96 to 116 atoms): 225 to 455 s each on 8 vCPUs (AMD EPYC, Intel Xeon).", "r²SCAN single point, with a search for lower electronic states, in the DFT code (116 atoms): 40 s on one H200.", "r²SCAN single point, with a search for lower electronic states, in the DFT code (116 atoms): 35 s on one H100.", "PBEsol single point, with a search for lower electronic states, in the DFT code (116 atoms): 20 s on one H100.", "PBEsol single point, with a search for lower electronic states, in the DFT code (116 atoms): 23 s on one H200.", "RPBE single point, with a search for lower electronic states, in the DFT code (116 atoms): 29 s on one H100.", "RPBE single point, with a search for lower electronic states, in the DFT code (116 atoms): 22 s on one H200."]}